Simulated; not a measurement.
{"formula": "ErVO4", "space_group": "I4_1/amd", "property": "relaxed structure and ground state", "method": {"name": "r²SCAN0", "program": "our DFT code", "in_general": "The crystal is relaxed with density functional theory in our DFT code, a plane-wave PAW code, using r²SCAN0, a hybrid of r²SCAN with a quarter of exact exchange, with spin. DFT starts from a learned potential's guess (PET-MAD or PET-OMat) where that lies near the starting structure, and from the starting structure too where the guess goes far. A few collinear magnetic orders are tried wherever a moment survives, and the relaxation keeps the starting symmetry unless such an order lowers it. All this is at 0 K, for perfectly ordered crystals, without zero-point energy, spin–orbit coupling, a Hubbard U or long-range dispersion forces. Here r²SCAN relaxes each crystal first and searches its magnetic orders. r²SCAN0 then relaxes it again on a coarser k-mesh, and its energy is corrected to the usual mesh by the change that r²SCAN shows between the two. In HSE06, where we tested it, that leaves an error of about 2 meV per atom in an insulator, and up to 20 in a metal. Where both functionals give a crystal no moments and a gap of over 0.15 eV, and r²SCAN shows that the coarser mesh displaces its structure, that is corrected in the same way.", "caveats": ["Holding 4f in the core can leave false steps in formation energy against La and Lu, which keep it in the valence. We haven't measured them in r²SCAN0. A frozen 4f shell overstates the lanthanides' contraction. In our r²SCAN tests against measured cells, insulators' volumes were typically 2% too large with Pr or Nd and 1 to 2% too small with Dy to Tm, against 0.5% too large with Y, La or Lu.", "Our PAW files hold the 4f electrons of Er in the core, as those of a trivalent ion, so its 4f moments and levels are left out unless a method treats that shell by name."]}, "notes": ["Er is calculated as trivalent, with its 4f electrons held in the core, so their moment and levels are left out. Its PAW file is pslibrary's, regenerated by Quantum ESPRESSO 7.5's atomic code with an added f projector that was set by agreement with VASP.", "Holding 4f in the core can leave false steps in formation energy against La and Lu, which keep it in the valence. We haven't measured them in r²SCAN0. A frozen 4f shell overstates the lanthanides' contraction. In our r²SCAN tests against measured cells, insulators' volumes were typically 2% too large with Pr or Nd and 1 to 2% too small with Dy to Tm, against 0.5% too large with Y, La or Lu."], "structure": {"origin_choice": 2, "cell": {"a": 7.021, "c": 6.202}, "sites": [["Er", "4a", 0, 0.75, 0.125], ["V", "4b", 0, 0.25, 0.375], ["O", "16h", 0, 0.0656, 0.2006]], "relaxed_in": "r²SCAN0", "starting_structure": "a measured one from the Crystallography Open Database", "before_relaxation": {"space_group": "I4_1/amd", "origin_choice": 2, "cell": {"a": 7.098, "c": 6.272}, "sites": [["Er", "4a", 0, 0.75, 0.125], ["V", "4b", 0, 0.25, 0.375], ["O", "16h", 0, 0.063, 0.2]]}}, "values": {"volume_Å3_per_atom": 12.74, "density_g_per_cm3": 6.13, "formation_energy_eV_per_atom": -3.34, "band_gap_eV": 5.68, "least_direct_gap_eV": 5.68, "magnetic_order_without_4f_moments": "none"}, "measured": ["Measured at an unlisted temperature: a = 7.098 Å and c = 6.272 Å (Baglio and Sovers, Journal of Solid State Chemistry 3, 458, 1971; COD 1527109). The relaxed volume is 3.2% smaller. In the measured cell, the relaxed fractional coordinates put every atom within 0.02 Å of its measured place."], "notes_on_the_results": {"notes": ["Relaxed ErVO₄: space group I4_1/amd, 12 atoms in the primitive cell, 12.74 Å³ per atom, 6.13 g/cm³", "Neighbours: Er has 8 O (4 at 2.26 and 4 at 2.40 Å) [distorted ErO₈ triangular dodecahedron]. V has 4 O at 1.69 Å [VO₄ tetrahedron, angles 100 to 114°]. O has 1 V at 1.69 Å and 2 Er at 2.26 and 2.40 Å. The shortest Er–V distance is 3.10 Å, Er–Er 3.84 Å and V–V 3.84 Å.", "Formation energy: −3.340 eV per atom, from hcp Er (space group P6_3/mmc, with weak ferromagnetic 5d moments in r²SCAN0), bcc V (space group Im-3m, ferromagnetic in the lowest state that our search found in r²SCAN0, unlike the real metal) and O₂ molecules.", "Magnetism: no moments. Er's 4f moment is left out, since its 4f electrons are held in the core.", "r²SCAN had relaxed the crystal to 12.94 Å³ per atom.", "Band gap (r²SCAN0): 5.68 eV, direct, at Γ. On this structure r²SCAN's gap is 3.46 eV, and direct."]}, "run_times": {"this_calculation": ["The learned potential PET-OMat, first guess at the structure, which DFT may not use (12 atoms): 9 s on 4 vCPUs (AMD EPYC).", "Our DFT code, r²SCAN single point, 4 runs (12 atoms): from 3 s (3×3×3 k-mesh) to 10 s (256 k-points) on 4 vCPUs (AMD EPYC), summing to 29 s.", "Our DFT code, r²SCAN relaxation (12 atoms, 4×4×4 k-mesh, 6 steps): 9 s on 4 vCPUs (AMD EPYC).", "Our DFT code, r²SCAN0 relaxation (12 atoms, 3×3×3 k-mesh, 6 steps): 50 s on 16 vCPUs (AMD EPYC).", "Our DFT code, r²SCAN single point with band energies, 3 runs (12 atoms, 4×4×4 k-mesh): from 4 s (bands at 10 k-points) to 8 s (bands at 60 k-points) on 4 vCPUs, summing to 19 s.", "Our DFT code, r²SCAN0 single point with band energies (12 atoms, 32 k-points, bands at 1 k-point): 22 s on 16 vCPUs (Intel Xeon).", "Together these used 24 vCPU-minutes."]}}